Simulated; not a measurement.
{"formula": "PuICl", "space_group": "P3m1", "property": "orbital make-up of the electronic states", "method": {"name": "r²SCAN+rVV10, with Löwdin's projections of the states", "program": "our DFT code", "known_error": "In our tests on 61 crystals, our DFT code and VASP agreed within 0.05 eV on a centre and 1 point on a share nine times in ten, but another choice of orbitals often changes a share by 10 to 60% of itself, and typically moves a centre by 0.1 eV, or by 0.3 for an early metal's d and 0.7 for a metal's p."}, "notes": ["Our DFT code projects the states on free atoms' orbitals, made orthogonal by Löwdin's method, and our own script averages over energy, so counts and shares are approximate.", "A shell's centre is the mean energy of the middle 80% of its filled states, over all its element's atoms, and its marks are the means around their 10% and 90% points. Its count includes its share of the bonds, so a formally empty shell has one too.", "Energies are from the Fermi level, and states are counted down to −12 eV, or −17 for Pu 6d, I 5p and Cl 3p. A shell may have gaps between its marks, so its centre is a mean and needn't be a level. Weight in a distant band can pull a mark far out, and the centre too.", "In reality the 5f states of Pu are much changed by spin–orbit coupling and by correlation, which are left out, so their figures are only a rough guide.", "Densities of states are of both spins, and are converged to about 5%, except beside narrow peaks and in dips. Those at the Fermi level are averaged over about 0.1 eV, so beside a steep edge they take in its tail.", "The rest of the states lies in shells that aren't named, such as most elements' outer s, or in no orbital, as between the atoms. Most metals' empty p shells aren't projected on, so their neighbours' counts and shares take in part of that weight.", "The d shell of Pu is wide enough to take in part of the neighbours' states, so its weight in the filled states and at the Fermi level can be too high.", "These states are calculated without spin–orbit coupling, which would split I 5p.", "The remaining notes are on the crystal's structure and ground state.", "A partly filled 5f shell has several states in r²SCAN, and a calculation can end in one that is up to 0.1 eV per atom above the lowest, with another gap and another ranking of the magnetic orders. In our tests, r²SCAN's volumes for metals with moments on plutonium ran from 6% too small to 10% too large. In our tests, r²SCAN put plutonium's dihalides, Pu₂Cl₅ and Pu₂Br₅ 50 to 150 meV per atom below mixtures of the metal and the trihalide. That is doubtful, since a study of the phase diagram of Pu and PuCl₃ found no lower chloride (Los Alamos report LADC-5728).", "The ground state's moments on plutonium are the spins alone, without the orbital moments that spin–orbit coupling brings. The real moments on plutonium, and their order, may be quite different, and in many such metals they vanish.", "DFT can miss strong correlation in the 5f bands of plutonium, so the real states at the Fermi level may be quite different.", "Without a U, r²SCAN+rVV10 can turn an insulating oxide or halide with moments into a metal.", "r²SCAN+rVV10 can give a metal moments that are too large, or that the real one lacks, and can choose the wrong order."], "caution": "The crystal's structure or ground state is in some doubt; see the notes after the results.", "values": {"filled_shells": {"Pu 6d": {"electrons_per_atom": 1.7, "centre_eV": null, "lower_mark_eV": null, "upper_mark_eV": -0.4}, "Pu 5f": {"electrons_per_atom": 5.7, "centre_eV": -0.97, "lower_mark_eV": -1.8, "upper_mark_eV": -0.3}, "I 5p": {"electrons_per_atom": 5.0, "centre_eV": -4.26, "lower_mark_eV": -5.4, "upper_mark_eV": -3.5}, "Cl 3p": {"electrons_per_atom": 5.2, "centre_eV": -5.95, "lower_mark_eV": -6.5, "upper_mark_eV": -5.0}}, "states_at_the_fermi_level_per_eV_per_atom": 0.84, "mean_states_per_eV_per_atom_in_ranges_from_the_fermi_level": {"−1.5 to 0 eV": 1.22, "−0.3 to 0 eV": 0.58, "0 to 0.3 eV": 1.24, "0 to 1.5 eV": 0.67}, "shares_at_the_fermi_level_percent": {"Pu 5f": 92, "I 5p": 3, "Pu 6d": 3, "Cl 3p": 2, "the rest": 1}, "states_at_the_fermi_level_per_eV_per_atom_of_its_element": {"Pu 6d": 0.074, "Pu 5f": 2.31, "I 5p": 0.076, "Cl 3p": 0.045}}, "structure": {"cell": {"a": 4.114, "c": 6.712}, "sites": [["Pu", "1a", 0, 0, 0], ["I", "1b", "1/3", "2/3", 0.3081], ["Cl", "1c", "2/3", "1/3", 0.7699]], "relaxed_in": "r²SCAN+rVV10", "starting_structure": "a calculated one from the Alexandria database"}, "ground_state": {"method": "r²SCAN+rVV10", "program": "our DFT code", "energy_above_hull_meV_per_atom": 86, "magnetic_order": "ferromagnetic", "kind_of_order_is_decided_in_this_method": false}, "notes_on_the_results": {"notes": ["Part of Pu 6d lies far down, among the s bands, which pull its lower mark down to −10.7 eV, and can pull its centre too, which comes out at −4.63 eV, so neither is given as a value.", "Within 1.5 eV of the Fermi level the density of states, per eV and atom and averaged over about 0.1 eV, is highest (3.42) at −1.10 eV. It stays above half of that from −1.23 to −1.02 eV. Within 1.5 eV of the Fermi level it is lowest (0.25) at +0.45 eV.", "The remaining notes are on the crystal's structure and ground state.", "The magnetic order is undecided, since the lowest states are too close to rank with confidence."]}, "run_times": {"this_property": ["Our DFT code, r²SCAN+rVV10 single point with density of states (3 atoms, 600 k-points, 3,240-point k-mesh for the density of states, spin-polarised): 29 s on 16 vCPUs (Intel Xeon)."]}}